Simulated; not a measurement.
{"film": "amorphous In–Ga–Zn oxide (In:Ga:Zn = 4:2:3)", "defect": "one added O", "series": "Added O atoms in amorphous In–Ga–Zn oxide (In:Ga:Zn = 4:2:3), from site to site", "method": "Plane-wave PAW DFT in our DFT code, at the one k-point (¼, ¼, ¼) and at the film's own fixed lattice. r²SCAN found the structures, with the middle of a smooth cutoff at 330 eV in the searches and then at 540 eV. HSE06, DD-PBE0 and HISS are single points at those structures, at 510 eV. DD-PBE0 has 1/ε∞ = 0.267 of exact exchange, by the film's calculated ε∞, and HISS is a double range-separated hybrid. An even number of electrons was relaxed without spin, and then tested for a lower magnetic state in r²SCAN, but in the hybrids only at a peroxide's saddles with a narrow gap. \"HSE06, relaxed\" is no single point, but has each structure converged again in HSE06. At each charge DFT relaxed starting structures about the site. Where a first round of those gave a form of the wanted sort, with an even number of electrons, a learned potential proposed more. The lowest form of that sort was taken, which needn't be the lowest in the cell. Where hops were searched, it then settled, step by step, into any lower minimum that it reaches with its charge kept, either over less than 0.2 eV or, if that minimum is no hop away, by a way no higher than its lowest hop. The film wasn't annealed about it. At −2 the added O is an oxide ion like the rest, and is taken to be the one that is left over when all O are matched to the perfect film's sites by the least movement. At 0 two O are bonded, as a peroxide. The first starts lay within about 3.5 Å of the chosen O, and were followed wherever they relaxed to. The charge −1, which has one hole within 4.2 Å of the added O, was searched from their forms. A single hole counts as trapped if two atoms have at least 0.45 of its spin in r²SCAN, by Hirshfeld's moments. r²SCAN tends to spread a hole, and to distort the film too little about it. It may find none where a hybrid would, and the hybrids' single points may bind one too weakly. That, or a missed form, would make the correlation energy U too low. So a hole was also relaxed in HSE06 directly, with the metals pushed back from one O near the defect, and the spin set there. It began from r²SCAN's lowest minimum, or from the form with no hole, and r²SCAN's starts may include its result. In \"HSE06, relaxed\", levels and comparisons between sites take the lower of the two forms, unless that hole went over 4.2 Å away. Where it's over 0.1 eV the lower, those comparisons leave out the other methods' values that involve this charge, as a film's means always do. They leave out those values in every method where HSE06's hole didn't stay at the defect, and r²SCAN's lies over 0.2 eV above one that spread or went elsewhere. A formation energy has the Fermi level at the same method's conduction edge, counts O from ½O₂ at rest, and has Kumagai and Oba's correction for a charge's images. A level (q/q′) is the Fermi level at which those charges' lowest forms tie. Unless they say otherwise, levels are counted from the same method's conduction edge in the perfect cell, with its atoms at rest, so a positive one is in the band. The valence edge is that cell's highest filled level, and a level under it means that the holes would rather be in the band. Two charges' forms may lie at different places, and what is calculated from both then includes the energy of that move. The edges are from a 2×2×2 mesh through Γ. Electrons that spread over more than a quarter of the atoms are the band's, and give no value. Atoms' charges and spins, lengths and harmonic wavenumbers are r²SCAN's, the last with all but the defect's own atoms held. A free energy adds the ideal gases, those atoms' modes and an O₂'s spin states, less the chosen O's three modes for each O of the film that those atoms include or replace, and no other change in the film's vibrations or edges. To see whether the glass itself had relaxed, each of r²SCAN's forms was undone and relaxed, which can miss a gain. A form one hop away wasn't, and may include one. It's the end of a hop that was recorded, and others may end lower. In, Ga and Zn count as bonded to O, F or N within 2.65, 2.35 and 2.5 Å, and to Cl within 0.35 more. Two anions are bonded within 2.1 Å, or 2.3 with Cl. A metal's count of O leaves out an added O₂. Its bond to O is broken or made if it passes that length by 0.15 Å on both sides. Coordinates are in Å from the middle of the defect's anions, or from the O that has most of a lone hole, as are a form's distances to the chosen site and to other forms. The film's change leaves out any atom that is added or taken out, with its bonds.", "film's_making": "The film is modelled by 6 cubic, periodic and stoichiometric cells of 168 atoms, with no surface and no hydrogen of their own. A learned potential cooled each from a melt, at 10 K/ps from 1,900 to 700 K, at no pressure. 2 more of this film's cells were dropped for beginning to crystallise. r²SCAN relaxed the cells to zero pressure, though a cube keeps a shear stress of about 1 GPa, and aged them: it put a vacancy (neutral, and +2) or a proton at each O, or a hydride beside each metal atom, relaxed, undid that and relaxed again, and kept any form that was over 0.04 eV lower with no O–O or metal–metal bond. A wider search can still find lower ones. A sputtered or ALD film isn't made so, and its structure may differ.", "known_errors": "At 30 sites of ten such defects in three compositions, r²SCAN's search was repeated with up to twice the starts and other random shakes. Of their 55 forms, 51 kept their energy within 0.05 eV. The other four differed by 0.3 to 0.5 eV (20 to 35% of r²SCAN's mean gap), two each way, so a search can miss a lower form. In cells four times as large, relaxed again in r²SCAN at the lower cutoff and with no new search, 55 formation energies moved by 0.13 eV, and 39 levels by 0.12 (root mean squares; both about 9% of that gap). Those of charged added O, of two holes and of two trapped electrons moved by up to 0.5. At the same structures, 16 r²SCAN levels differed in VASP by 0.04 eV, and 47 formation energies by 0.08 (root mean squares; 3 and 6% of that gap). From each method's conduction edge, 27 two-electron levels of added O, and of N, F or Cl in an O's place, lay on average 0.60 eV higher in r²SCAN than in the RPA with G₀W₀'s edge, and 0.42 higher in HSE06 (20 and 14% of G₀W₀'s gap). DD-PBE0's and HISS's differed from the RPA's by 2 and 4% of it (root mean squares).", "lab_check": "No energy or level of this defect in an amorphous film was compared with a measurement, so those and their trends with composition are unchecked. We found no sound measured energy of a peroxide of In, Ga or Zn. In crystals, the enthalpies of making Li₂O₂, SrO₂ and BaO₂ from their metals' oxides and O₂ were compared with measured ones, at 298 K and with r²SCAN's harmonic modes. HSE06's were too high by 0.29 eV for each added O (a root mean square; 49% of their size), which misses our bar of 0.2 eV, DD-PBE0's by 49%, HISS's by 41% and r²SCAN's by 27%. HSE06's changes between metals were off by 17% of the measured changes, within our bar of 50%. HSE06's gap of amorphous InGaZnO₄ is 21% under measured ones, and DD-PBE0's and HISS's are 8 to 9% over.", "cell": {"atoms": "In32 Ga16 Zn24 O96", "side_Å": 13.03, "film's_density_g/cm³": 6.04}, "site": "cell 6, site 152, an O that was chosen at random, apart from its cell's others", "cell's_gap_eV": {"r²SCAN": 1.01, "HSE06": 2.14, "DD-PBE0": 3.0, "HISS": 3.04, "HSE06, relaxed": 2.21}, "calculated_static_permittivity_in_the_correction": 13.1, "charges": [{"charge": "0", "starting_structures": "42", "it_is": "a peroxide ion", "bonds": ["O–O at 1.503 Å"], "its_anions": [{"atom": "O", "its_metals_(and_how_many_O_each_has)": "Zn at 1.91 Å (4 O), In at 2.18 Å (6 O)", "Bader_charge_e": -0.7}, {"atom": "O", "its_metals_(and_how_many_O_each_has)": "In at 2.22 Å (6 O), In at 2.28 Å (6 O), In at 2.31 Å (5 O)", "Bader_charge_e": -0.74}], "from_the_chosen_site_Å": 2.88, "film's_change": {"furthest_move": "O by 0.78 Å", "move_over_0.5_Å": "1 O", "bonds_broken": "1 Zn–O", "bonds_made": "2 In–O and 2 Zn–O"}, "atoms_within_3.5_Å_xyz": "O -0.47 -0.01 -0.59; O 0.47 0.01 0.59; In -0.21 2.09 -0.04; Zn -0.62 -1.71 -1.45; In 2.28 -1.27 0.48; In -0.26 -0.82 2.62; O 0.89 -2.64 -0.62; O -2.12 -0.49 1.89; O -1.91 2.17 1.07; O 1.40 2.67 1.07; O 1.13 -2.24 2.09; O -0.32 2.64 -2.03; O 3.18 0.81 1.15", "its_own_atoms'_wavenumbers_cm⁻¹": [864, 522, 394, 308, 232, 138], "formation_energy_eV": {"r²SCAN": 0.85, "HSE06": 1.04, "DD-PBE0": 1.03, "HISS": 0.95}, "to_add_for_a_free_energy_eV": {"against": "0.2 bar of O₂"}}, {"charge": "−1", "starting_structures": "9, of which 8 trapped their charge on other atoms", "its_anions": [{"atom": "O", "its_metals_(and_how_many_O_each_has)": "Zn at 1.94 Å (5 O), In at 2.19 Å (6 O), In at 2.32 Å (5 O)", "Bader_charge_e": -0.92, "spin": 0.59}], "atoms_with_at_least_0.1_of_the_hole's_spin": [{"atom": "O", "its_metals_(and_how_many_O_each_has)": "Zn at 1.94 Å (5 O), In at 2.19 Å (6 O), In at 2.32 Å (5 O)", "Bader_charge_e": -0.92, "spin": 0.59, "is_the_defect's_own_atom": true}, {"atom": "O", "its_metals_(and_how_many_O_each_has)": "In at 2.16 Å (5 O), In at 2.17 Å (6 O), In at 2.21 Å (6 O), Zn at 2.24 Å (5 O)", "Bader_charge_e": -1.17, "spin": 0.25, "from_the_first_Å": 2.39, "is_the_defect's_own_atom": false}], "from_the_chosen_site_Å": 3.85, "film's_change": {"furthest_move": "O by 0.74 Å", "move_over_0.5_Å": "1 O and 1 Zn", "bonds_broken": "1 Zn–O", "bonds_made": "2 In–O and 1 Zn–O"}, "atoms_within_3.5_Å_xyz": "O 0.00 0.00 0.00; Zn 0.83 -1.72 0.38; In 0.61 0.96 -1.87; In 1.18 1.40 1.42; O 0.98 -1.22 -1.80; O 1.19 2.47 -0.39; O 1.81 -0.44 2.08; O -1.09 2.40 -1.80; O -3.19 0.04 -0.11; O -0.39 -3.21 -0.24; O -0.40 1.97 2.62; Zn -2.74 1.66 -1.19", "formation_energy_eV": {"r²SCAN": 0.05, "HSE06": 0.29, "DD-PBE0": -0.09, "HISS": -0.19, "HSE06, relaxed": 0.24}, "of_which_the_images'_correction_in_r²SCAN_eV": 0.1, "the_hole_as_it_relaxed_in_HSE06_directly,_with_that_method's_lengths_and_spins": {"its_anions": [{"atom": "O", "its_metals_(and_how_many_O_each_has)": "Zn at 1.98 Å (5 O), In at 2.22 Å (6 O), In at 2.40 Å (5 O)", "spin": 0.73}], "atoms_with_at_least_0.1_of_the_hole's_spin": [{"atom": "O", "its_metals_(and_how_many_O_each_has)": "Zn at 1.98 Å (5 O), In at 2.22 Å (6 O), In at 2.40 Å (5 O)", "spin": 0.73, "is_the_defect's_own_atom": true}, {"atom": "O", "its_metals_(and_how_many_O_each_has)": "In at 2.15 Å (5 O), In at 2.15 Å (5 O), In at 2.17 Å (6 O), Zn at 2.33 Å (5 O)", "spin": 0.19, "from_the_first_Å": 2.36, "is_the_defect's_own_atom": false}], "from_the_chosen_site_Å": 3.87, "from_the_other_charges'_forms_Å": {"0": 2.2, "−2": 0.3}, "film's_change": {"furthest_move": "O by 0.70 Å", "move_over_0.5_Å": "1 O and 1 Zn", "bonds_broken": "1 Zn–O", "bonds_made": "1 In–O and 1 Zn–O"}, "formation_energy_eV": {"HSE06, relaxed": 0.24}}}, {"charge": "−2", "starting_structures": "39", "it_is": "an oxide ion", "its_anions": [{"atom": "O", "its_metals_(and_how_many_O_each_has)": "Zn at 1.89 Å (4 O), In at 2.10 Å (5 O), In at 2.13 Å (6 O)", "Bader_charge_e": -1.25}], "from_the_chosen_site_Å": 3.8, "film's_change": {"furthest_move": "O by 0.78 Å", "move_over_0.5_Å": "2 O and 1 Zn", "bonds_broken": "2 Zn–O", "bonds_made": "2 In–O and 1 Zn–O"}, "atoms_within_3.5_Å_xyz": "O 0.00 0.00 0.00; Zn 0.63 -1.78 -0.02; In 1.02 1.30 1.29; In 0.48 0.79 -1.92; O 0.79 -1.38 -2.12; O 1.08 2.45 -0.53; O 1.86 -0.33 2.21; O -1.22 2.30 -1.91; O -0.44 1.96 2.62; O -3.32 -0.09 -0.28; O -0.56 -3.35 -0.50; O -0.88 -0.72 3.28", "its_own_atoms'_wavenumbers_cm⁻¹": [574, 471, 315], "formation_energy_eV": {"r²SCAN": -0.97, "HSE06": -1.12, "DD-PBE0": -1.88, "HISS": -2.08, "HSE06, relaxed": -1.21}, "of_which_the_images'_correction_in_r²SCAN_eV": 0.42, "to_add_for_a_free_energy_eV": {"against": "0.2 bar of O₂", "100 °C": 0.39}}], "between_the_charges'_forms_in_r²SCAN_Å": {"0 and −1": 2.2, "0 and −2": 2.0, "−1 and −2": 0.2}, "levels_from_the_conduction_edge_eV": {"(0/−2)": {"r²SCAN": -0.91, "HSE06": -1.08, "DD-PBE0": -1.45, "HISS": -1.51}, "(0/−1)": {"r²SCAN": -0.8, "HSE06": -0.75, "DD-PBE0": -1.12, "HISS": -1.14}, "(−1/−2)": {"r²SCAN": -1.02, "HSE06": -1.41, "DD-PBE0": -1.79, "HISS": -1.89, "HSE06, relaxed": -1.44}}, "those_levels_over_the_valence_edge_eV": {"(0/−2)": {"r²SCAN": 0.1, "HSE06": 1.06, "DD-PBE0": 1.54, "HISS": 1.53}, "(0/−1)": {"r²SCAN": 0.21, "HSE06": 1.39, "DD-PBE0": 1.88, "HISS": 1.91}, "(−1/−2)": {"r²SCAN": -0.01, "HSE06": 0.72, "DD-PBE0": 1.21, "HISS": 1.15, "HSE06, relaxed": 0.76}}, "correlation_energy_U,_the_second_electron's_level_less_the_first's_eV": {"r²SCAN": -0.22, "HSE06": -0.66, "DD-PBE0": -0.68, "HISS": -0.75}, "stablest_of_these_charges_at_the_conduction_edge,_before_any_hop": {"r²SCAN": "−2", "HSE06": "−2", "DD-PBE0": "−2", "HISS": "−2"}, "those_methods_agree_on_it": true, "notes": ["At charge 0, relaxing in HSE06 led to another structure, with a move of 0.8 Å, so that has no value.", "At charge −1, r²SCAN's search also reached a form that is 0.33 eV lower, but isn't counted, as it traps its charge on other atoms.", "In r²SCAN the level (−1/−2) is under the valence edge, so that charge's holes would rather be in the band."], "note_on_the_runs": "A run of rough relaxations has up to four, with the time of all and the steps of the longest.", "run_times": ["rough r²SCAN relaxations of a search, in our DFT code, 34 runs (168 to 169 atoms): 177 to 2,175 s each on 4 vCPUs (AMD EPYC, AMD EPYC 9755, Intel Xeon).", "relaxations with a learned potential, and not DFT, 2 runs (169 atoms): 6 to 10 s each on one shared H100.", "r²SCAN relaxation and single point, in our DFT code, 4 runs (168 to 169 atoms): 218 to 630 s each on 8 vCPUs (AMD EPYC, Intel Xeon).", "single points in HSE06, DD-PBE0, HISS, with the search for lower states, in our DFT code, 3 runs (169 atoms): 40 to 121 s each on one H100.", "HSE06 relaxation and single point, in our DFT code, 5 runs (168 to 169 atoms): 25 to 97 s each on one H100.", "r²SCAN force constants by finite differences, in our DFT code, 3 runs (168 to 169 atoms): 168 to 383 s each on 8 vCPUs (AMD EPYC).", "the molecule O₂ in each method, in our DFT code (2 atoms): 291 s on 8 vCPUs (AMD EPYC).", "rough r²SCAN relaxations of a search, in our DFT code (168 atoms): 51 s on 8 vCPUs (AMD EPYC).", "single points in HSE06, DD-PBE0, HISS, with the search for lower states, in our DFT code (168 atoms): 53 s on one H200.", "single points in r²SCAN, HSE06, DD-PBE0, HISS, with the search for lower states, in our DFT code (168 atoms): 136 s on one H200.", "single points in HSE06, with the search for lower states, in our DFT code (168 atoms): 36 s on one H200."]}